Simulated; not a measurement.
{"series": "One layer on α-In₂Se₃ (fourfold side down), antiparallel, on a common lattice", "what_changes": "the upper layer", "about": "These values are gathered from the members' own records, and the series may have further members that aren't given here. A pair of members is compared in the methods that have both. The methods disagree on it if two put it in opposite orders, each by more than any stated margin, and it's otherwise too close to tell if one is within that margin. Signs are counted likewise. A percentage is null where the mean size is within the margin. Agreement between methods doesn't show that they're right.", "quantities": [{"quantity": "the size of the change in the potential's step between the two hollow stackings, in mV", "methods_and_checks": ["Plane-wave PAW DFT in VASP, for free-standing layers with static nuclei, each in its method's own structure. Any values in HSE06 or the RPA are instead single points on the r²SCAN+rVV10 structures. Each layer's type of structure is assumed, and it may never have been made in that form. r²SCAN+rVV10's steps are 10% off measured ones in bilayers and 20% in thicker stacks, for BN and dichalcogenides. It puts MoS₂'s above those of WS₂, MoSe₂ and WSe₂, where the one study of all four puts it lowest. Barriers, binding energies and gaps weren't checked against measurements, and the one wall's width that was is 51% too large. "], "members": [{"member": "α-In₂Se₃ (fourfold side down)", "note": "In r²SCAN+rVV10, rev-vdW-DF2, rev-vdW-DF2 with spin–orbit coupling, optB86b-vdW and LDA a gap is under 0.15 eV, or closed. So small a gap is rough, since the k-mesh and the smearing can move it by a few hundredths of an eV or more. Its own record lists a doubt.", "HSE06-D3(BJ)": 9.1}, {"member": "α-In₂Se₃ (fourfold side up)", "note": "Its own record lists a doubt.", "r²SCAN+rVV10": 35.1, "LDA": 81.3, "HSE06-D3(BJ)": 26.5}]}, {"quantity": "the barrier to sliding out of the lower hollow, in meV per cell"}, {"quantity": "the binding energy, in meV/Å²"}, {"quantity": "the spacing in the lower hollow, in Å", "methods_and_checks": ["Plane-wave PAW DFT in VASP, for free-standing layers with static nuclei, each in its method's own structure. Any values in HSE06 or the RPA are instead single points on the r²SCAN+rVV10 structures. Each layer's type of structure is assumed, and it may never have been made in that form. r²SCAN+rVV10's steps are 10% off measured ones in bilayers and 20% in thicker stacks, for BN and dichalcogenides. It puts MoS₂'s above those of WS₂, MoSe₂ and WSe₂, where the one study of all four puts it lowest. Barriers, binding energies and gaps weren't checked against measurements, and the one wall's width that was is 51% too large. "], "members": [{"member": "α-In₂Se₃ (fourfold side down)", "note": "In r²SCAN+rVV10, rev-vdW-DF2, rev-vdW-DF2 with spin–orbit coupling, optB86b-vdW and LDA a gap is under 0.15 eV, or closed. So small a gap is rough, since the k-mesh and the smearing can move it by a few hundredths of an eV or more. Its own record lists a doubt.", "r²SCAN+rVV10": 3.108, "LDA": 2.832}, {"member": "α-In₂Se₃ (fourfold side up)", "note": "Its own record lists a doubt.", "r²SCAN+rVV10": 3.073, "LDA": 2.793}]}, {"quantity": "the gap in the hollow that is lower in r²SCAN+rVV10, in eV", "methods_and_checks": ["Plane-wave PAW DFT in VASP, for free-standing layers with static nuclei, each in its method's own structure. Any values in HSE06 or the RPA are instead single points on the r²SCAN+rVV10 structures. Each layer's type of structure is assumed, and it may never have been made in that form. r²SCAN+rVV10's steps are 10% off measured ones in bilayers and 20% in thicker stacks, for BN and dichalcogenides. It puts MoS₂'s above those of WS₂, MoSe₂ and WSe₂, where the one study of all four puts it lowest. Barriers, binding energies and gaps weren't checked against measurements, and the one wall's width that was is 51% too large. "], "members": [{"member": "α-In₂Se₃ (fourfold side down)", "note": "In r²SCAN+rVV10, rev-vdW-DF2, rev-vdW-DF2 with spin–orbit coupling, optB86b-vdW and LDA a gap is under 0.15 eV, or closed. So small a gap is rough, since the k-mesh and the smearing can move it by a few hundredths of an eV or more. Its own record lists a doubt.", "r²SCAN+rVV10": -0.039, "HSE06": 0.201}, {"member": "α-In₂Se₃ (fourfold side up)", "note": "Its own record lists a doubt.", "r²SCAN+rVV10": 1.02, "LDA": 0.491, "HSE06": 1.369}]}]}